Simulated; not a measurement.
{"formula": "YMg8Cu4", "space_group": "I4/mmm", "property": "relaxed structure and formation energy", "method": {"name": "r²SCAN", "program": "dft", "known_error": "On alloys and other crystals with few anions or none in our tests, it missed measured formation enthalpies by 0.05 eV per atom and volumes by 1.5% on average. Its competing phases and elements may have used any of our builds. Put on one zero, their energies agreed within 0.13 meV per atom in nine of ten, but about one magnetic run in fifty ended in another state."}, "notes": ["A learned potential took the relaxation's first steps, and DFT finished it. No distortion of lower symmetry was looked for, except any that an order of spins or orbitals brings, so the crystal may be unstable against one.", "The hull is built from a list of measured and predicted phases of these elements, in the same method. Most of those were relaxed by a learned potential and then loosely by DFT, which in a few left the potential's cell as it was.", "In our tests the cohesive energies of 22 transition metals missed by 0.4 eV per atom on average, and a compound carries its elements' errors in proportion.", "The states at the Fermi level are averaged over about 0.1 eV.", "A label such as Mg1 counts that element's sites, in the structure's order.", "The formation energy is relative to hcp Y (ferromagnetic in r²SCAN, unlike the real metal; the moments lower that metal by about 40 meV per Y atom), hcp Mg and fcc Cu.", "Our list of phases has no other structure of this formula, so none was compared."], "values": {"formation_energy_eV_per_atom": -0.081, "energy_above_hull_meV_per_atom": 40, "cohesive_energy_eV_per_atom": 2.65, "band_gap_eV": 0.0, "states_at_fermi_level_per_eV_per_atom": 0.49, "unenhanced_sommerfeld_coefficient_mJ_per_K2_per_mol_of_atoms": 1.16, "density_g_per_cm3": 3.73, "volume_Å3_per_atom": 18.42, "magnetic_order": "none", "dimensions_of_bonding": 3, "is_polar": false, "nearest_neighbours_Å": {"Cu–Cu": 2.68, "Mg–Cu": 2.74, "Y–Mg": 3.23}, "neighbours": {"Y": "12 Mg (4 at 3.23 and 8 at 3.37 Å) and 8 Cu at 3.60 Å", "Mg1": "4 Cu at 2.85 Å, 9 Mg at 2.93 to 3.42 Å and 1 Y at 3.23 Å", "Mg2": "4 Cu at 2.74 Å, 6 Mg (2 at 2.89, 2 at 2.93 and 2 at 3.08 Å) and 2 Y at 3.37 Å [distorted icosahedron]", "Cu": "2 Cu at 2.68 Å, 8 Mg (4 at 2.74 and 4 at 2.85 Å) and 2 Y at 3.60 Å [icosahedron]"}, "lowest_mixture_of_other_formulas": [{"formula": "Mg2Cu", "space_group": "Fddd", "share_of_atoms": 0.591, "formation_energy_eV_per_atom": -0.095, "structure_is_from": "the Materials Project"}, {"formula": "Y5Mg16Cu5", "space_group": "Cmcm", "share_of_atoms": 0.342, "formation_energy_eV_per_atom": -0.143, "structure_is_from": "the Materials Project"}, {"formula": "YMgCu4", "space_group": "F-43m", "share_of_atoms": 0.068, "formation_energy_eV_per_atom": -0.224, "structure_is_from": "the Materials Project"}], "energy_above_that_mixture_meV_per_atom": 40}, "structure": {"cell": {"a": 9.46, "c": 5.352}, "sites": [["Y", "2a", 0, 0, 0], ["Mg", "8i", 0.3413, 0, 0], ["Mg", "8j", 0.2841, 0.5, 0], ["Cu", "8f", 0.25, 0.25, 0.25]], "relaxed_in": "r²SCAN", "before_relaxation": {"source": "a calculated one from the Alexandria database", "space_group": "I4/mmm", "cell": {"a": 9.513, "c": 5.382}, "sites": [["Y", "2a", 0, 0, 0], ["Mg", "8i", 0.3404, 0, 0], ["Mg", "8j", 0.2849, 0.5, 0], ["Cu", "8f", 0.25, 0.25, 0.25]]}}, "notes_on_the_results": {"notes": ["The relaxed crystal is itself among the listed phases, one from Alexandria.", "No lower state came from starting with parallel or opposed spins. The first, coarse run had moments, which died in the relaxation."]}, "run_times": {"relaxation_and_ground_state": ["The learned potential PET-MAD, first guess at the structure, which DFT may not use (13 atoms): 14 s on 4 vCPUs (AMD EPYC).", "r²SCAN single point, 7 runs (13 atoms): from 11 s (160 k-points, light settings) to 25 s (160 k-points, spin-polarised, light settings) on 4 vCPUs (AMD EPYC), summing to 2.1 min.", "r²SCAN single point, 3 runs (26 atoms, spin-polarised, light settings): from 14 s (80 k-points) to 26 s (96 k-points) on 16 vCPUs (AMD EPYC), summing to 60 s.", "r²SCAN relaxation, 2 runs (13 atoms, 160 k-points, spin-polarised, 4 steps): 13 to 15 s each on 16 vCPUs (AMD EPYC).", "r²SCAN single point with band energies (13 atoms, 180 k-points, bands at 94 k-points): 11 s on 16 vCPUs (AMD EPYC).", "Together these used 36 vCPU-minutes."]}}